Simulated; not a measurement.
{"formula": "K3ScIn2O6", "space_group": "C2/m", "property": "spin–orbit splittings at the band edges", "method": {"name": "r²SCAN with spin–orbit coupling", "program": "dft", "known_error": "In our tests on 11 semiconductors with no atom heavier than tellurium, r²SCAN's split-off energies were typically 5% under the measured ones (in Carrier and Wei, arXiv:cond-mat/0403409), while its gaps are usually too narrow, and its spin splittings have had only one test against measurement (Sakano et al., arXiv:1205.3005)."}, "notes": ["The bands, and so the gap, were made self-consistent with spin–orbit coupling, with no atom moved.", "The crystal has an inversion, which with time reversal keeps every level twofold, so no band's spins are split.", "Coordinates of k are in the reciprocal axes of the conventional cell.", "The remaining notes are on the crystal's structure and ground state.", "The gap in r²SCAN is typically 20 to 30% too narrow, by our tests."], "values": {"r²SCAN_gap_without_the_coupling_eV": 3.34, "r²SCAN_gap_with_the_coupling_eV": 3.34, "valence_top_at": "near k = (0.65, 0.02, −0.02)", "conduction_bottom_at": "Γ", "valence_spin_splitting_meV": 0, "valence_spin_splitting_coefficient_α_eV_Å": 0, "conduction_spin_splitting_meV": 0, "conduction_spin_splitting_coefficient_α_eV_Å": 0}, "structure": {"cell": {"a": 5.676, "b": 9.831, "c": 6.405, "beta": 107.18}, "sites": [["K", "2a", 0, 0, 0], ["K", "4g", 0, 0.3321, 0], ["Sc", "2d", 0, 0.5, 0.5], ["In", "4h", 0, 0.1666, 0.5], ["O", "4i", 0.2359, 0, 0.6842], ["O", "8j", 0.2241, 0.3372, 0.6839]], "relaxed_in": "r²SCAN", "starting_structure": "a calculated one from the Alexandria database"}, "ground_state": {"method": "r²SCAN", "program": "dft", "energy_above_hull_meV_per_atom": 21, "magnetic_order": "none"}, "notes_on_the_results": {"notes": ["Without the coupling, neither edge is a threefold level that lies clear of the other bands, so no split-off energy is given."]}, "run_times": {"this_property": ["r²SCAN+SOC single point with band energies (12 atoms, 4×4×4 k-mesh, with a search for the band edges over many further k-points): 13 s on 16 vCPUs (Intel Xeon)."]}}